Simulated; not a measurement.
{"formula": "CuAsO4", "space_group": "C2/m", "property": "doping limits", "method": {"name": "r²SCAN+rVV10 supercells of the charged native defects, at one k-point, corrected for their size, and set against HSE06's band edges", "program": "VASP 6.6.1, with our DFT code for the band edges and the permittivity, and pydefect 0.10.1 for the correction", "known_error": "Where two crystals' limits differed by 0.75 eV or more, the one with the lower value had reached the higher measured carrier density in 26 of 26 p-type pairs, mostly against three oxides, and 36 of 47 n-type ones, and in wide gaps the limits can be too hopeful by 0.7 eV or more."}, "notes": ["The limits are from vacancies of Cu, As and O; interstitial Cu, As and O; the antisites O on Cu, O on As, Cu on O, As on O, As on Cu and Cu on As. Net charges are in brackets, with any spin. With its electrons paired, each is taken at its usual charges, or, if it has none, at growing charges of both signs, up to one that is too great for it, and beyond 4 only as far as its ions' full charges lead. Unpaired electrons are tried where one of those states has a level for them. A listed state needn't be the defect's stable one anywhere in the gap, and at a high charge may include carriers that the host traps beside it. The supercell has 72 atoms, and its images lie 9.6 Å apart. There, at one mean-value k-point, away from Γ, VASP relaxed 109 defect structures with PBEsol, and then, with r²SCAN+rVV10, each defect's best at each charge that it held. A relaxation stops, often at its first step in the second functional, once it is predicted to gain under 4 meV more in the first or 8 meV in the second, and that gain is counted. One that runs out of steps may have up to 50 meV left. The size correction (after Kumagai and Oba) uses a static permittivity of 4.5 to 18.0 by axis.", "A limit is the Fermi level at which the first of these native defects costs nothing, and says nothing of whether a dopant dissolves or is shallow.", "The remaining notes are on the crystal's structure and ground state.", "In our tests on oxides and fluorides of Cu or Ag that is beyond divalent, the gap in r²SCAN+rVV10 was typically 45 to 65% narrower than HSE06's, which may itself be too wide."], "caution": "The crystal's structure or ground state is in some doubt; see the notes after the results.", "structure": {"cell": {"a": 9.242, "b": 2.711, "c": 5.917, "beta": 122.2}, "sites": [["Cu", "2a", 0, 0, 0], ["As", "2d", 0, 0.5, 0.5], ["O", "4i", 0.1514, 0, 0.586], ["O", "4i", 0.4394, 0, 0.1384]], "relaxed_in": "r²SCAN+rVV10", "starting_structure": "a calculated one from the Alexandria database"}, "values": {"host_band_gap_eV": 2.15, "p_type_limit_above_valence_band_eV": 1.07, "n_type_limit_below_conduction_band_eV": -0.51, "growth_for_these_limits": "the only one that competing phases leave", "are_only_lower_bounds": true}, "ground_state": {"method": "r²SCAN+rVV10", "program": "our DFT code", "energy_above_hull_meV_per_atom": 95, "magnetic_order": "none"}, "notes_on_the_results": {"notes": ["Aligned by the mean electrostatic potential, HSE06's valence-band top lies 0.98 eV below r²SCAN+rVV10's, and its conduction-band bottom 0.45 eV above r²SCAN+rVV10's, whose gap is 0.72 eV with the supercell's settings. The chemical potentials are bounded by the crystal's competing phases, calculated in our DFT code with r²SCAN+rVV10 at 0 K, and by O₂ at 1000 K and 1 bar, with free energies from CODATA and the NIST-JANAF tables. Any lower form of its own formula is ignored. These energies put the crystal 90 meV per atom above its competing phases of other formulas, so it is taken as level with them, which narrows the chemical potentials' range or fixes them. No growth is in equilibrium with so unstable a crystal. Its own atoms' chemical potentials are on average 0.09 eV higher than those that are used, and one element's may be many times that, which could shift a limit either way.", "p-type limit: 1.07 eV, counted from the valence-band top into the gap. With the Fermi level there, interstitial Cu (2+, spin 1/2) costs nothing. This is with chemical potentials, counted from the elements at 0 K, of −1.76 eV for Cu, −4.64 eV for As and 0.00 eV for O, in equilibrium with solid CuAs₂O₆ from Alexandria and solid Cu₃(AsO₄)₂ from the Materials Project. By these energies the crystal can't form from O₂ at 1000 K and 1 bar (−1.10 eV for O). The limit depends on how stable solid CuAs₂O₆ really is, for which only a predicted structure was used.", "In that growth, with the Fermi level at the valence-band top, the formation energies, in the order in which the donors would pin it, are −2.15 eV for interstitial Cu (2+, spin 1/2), −0.81 eV for interstitial Cu (+), −2.23 eV for interstitial Cu (3+), −0.86 eV for As on Cu (2+), −0.68 eV for the O vacancy (2+), −1.00 eV for Cu on O (3+, spin 1), −0.12 eV for interstitial As (2+, spin 1/2), 0.04 eV for Cu on O (2+, spin 1/2), 0.68 eV for interstitial As (3+), 1.62 eV for As on O (5+), 0.34 eV for the O vacancy (+, spin 1/2), 1.92 eV for As on O (3+), 3.51 eV for As on O (4+, spin 1/2), 1.28 eV for Cu on O (+), 4.74 eV for O on As (2+, spin 1/2), 2.80 eV for O on Cu (+) and 4.69 eV for O on As (+, spin 1). Where a defect costs more at a greater charge, by these energies it never takes that charge with the Fermi level in the gap. For a lower form of As on O (3+) and As on O (2+) there is only a rough estimate from PBEsol, by which each would pin the Fermi level later. Interstitial Cu (2+, spin 1/2) has 4 O at 1.89 to 2.00 Å.", "n-type limit: −0.51 eV, counted from the conduction-band bottom into the gap, and so inside the band. Only with the Fermi level there would Cu on As (2−) cost nothing. This is in the same growth. The limit depends on how stable solid CuAs₂O₆ really is, for which only a predicted structure was used.", "In that growth, with the Fermi level at the conduction-band bottom, the formation energies, in the order in which the acceptors would pin it, are 1.01 eV for Cu on As (2−), 2.55 eV for the Cu vacancy (3−), 1.06 eV for Cu on As (−, spin 1/2), 2.55 eV for the Cu vacancy (2−, spin 1/2), 6.00 eV for O on As (3−), 6.92 eV for the As vacancy (3−), 5.58 eV for the As vacancy (2−, spin 3/2), 5.79 eV for O on As (2−, spin 1/2), 3.06 eV for O on Cu (−), 4.96 eV for O on As (−) and 5.69 eV for the As vacancy (−, spin 2). Where a defect costs more at a greater charge, by these energies it never takes that charge with the Fermi level in the gap. Cu on As (2−) has 6 O at 1.87 to 1.96 Å, where As had 6 O at 1.82 to 1.90 Å.", "Interstitial As (5+), interstitial As (4+), O on Cu (3+), O on Cu (2+), O on As (3+), Cu on O (5+), Cu on O (4+), As on O (7+) and As on O (6+) are left out, since each doesn't hold that charge here, and takes electrons from the valence band or from distant atoms. As on O (+), the As vacancy (5−), the As vacancy (4−), interstitial O (2−), interstitial O (−), O on Cu (3−), O on Cu (2−), O on As (5−), O on As (4−), Cu on O (−) and As on O (−) are left out, since each doesn't hold that charge here, and gives electrons to the conduction band or to distant atoms. Whether a defect holds a charge was tested only in PBEsol or r²SCAN, so a state that is left out might be held with the Fermi level between r²SCAN's band edge and HSE06's. The n-type limit lies beyond r²SCAN's own band edge, so such a state could pin the Fermi level sooner. A hole or an electron in a wide orbital that is made of a band's own states is taken to move with that band's edge from r²SCAN to HSE06. The formation energies above include that change, which is 0.45 eV for Cu on O (3+, spin 1), 1.96 eV for As on O (4+, spin 1/2) and 0.45 eV for O on As (2−, spin 1/2).", "A self-trapped electron in the perfect crystal, which isn't counted here, costs nothing with the Fermi level perhaps 0.22 eV below the conduction-band bottom, so by this method it pins the Fermi level there first.", "The remaining notes are on the crystal's structure and ground state.", "Another structure of this formula, one built by analogy with a form of AuAsO₄, in space group C2/c, lies 16 meV per atom below the crystal."]}, "run_times": {"this_property": ["Our DFT code, r²SCAN single point, 2 runs (6 atoms): 6 s (144 k-points) and 8 s (675 k-points) on 4 vCPUs (AMD EPYC).", "Our DFT code, r²SCAN single point with band energies, 3 runs (6 atoms, 400 k-points): from 7 s (bands at 33 k-points) to 16 s (bands at 498 k-points) on 4 vCPUs (AMD EPYC), summing to 31 s.", "Our DFT code, HSE06 single point with band energies (6 atoms, 240 k-points, bands at 5 k-points): 69 s on 16 vCPUs (AMD EPYC).", "Our DFT code, r²SCAN single point with band energies (6 atoms, 288 k-points, bands at 4 k-points): 8 s on 4 vCPUs (AMD EPYC).", "Our DFT code, r²SCAN DFPT Γ-point phonons, permittivity and Born charges with their ground state (6 atoms, 400 k-points, further k-points of its own for the field's response): 18 s on 16 vCPUs (AMD EPYC).", "pydefect, finite-size charge corrections, 142 runs: 2 to 4 s each on 4 vCPUs, summing to 6.3 min.", "Its runs, timed or not, include those on the perfect crystal, and any on an element, but not those behind its hull of competing phases."]}}